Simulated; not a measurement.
{"formula": "RbCe2Se6", "space_group": "Immm", "property": "orbital make-up of the electronic states", "method": {"name": "r²SCAN+rVV10, with Löwdin's projections of the states", "program": "our DFT code", "known_error": "In our tests on 61 crystals, our DFT code and VASP agreed within 0.05 eV on a centre and 1 point on a share nine times in ten, but another choice of orbitals often changes a share by 10 to 60% of itself, and typically moves a centre by 0.1 eV, or by 0.3 for an early metal's d and 0.7 for a metal's p."}, "notes": ["Our DFT code projects the states on free atoms' orbitals, made orthogonal by Löwdin's method, and our own script averages over energy, so counts and shares are approximate.", "A shell's centre is the mean energy of the middle 80% of its filled states, over all its element's atoms, and its marks are the means around their 10% and 90% points. Its count includes its share of the bonds, so a formally empty shell has one too.", "Energies are from the Fermi level, and states are counted down to −12 eV, or −17 for Rb 4p, Ce 5d and Se 4p. A shell may have gaps between its marks, so its centre is a mean and needn't be a level. Weight in a distant band can pull a mark far out, and the centre too.", "Densities of states are of both spins, and are converged to about 5%, except beside narrow peaks and in dips. Those at the Fermi level are averaged over about 0.1 eV, so beside a steep edge they take in its tail.", "The empty d shell of Rb isn't projected on, though those of Ca, Sr and Ba are. So the other atoms' figures take in part of that weight, and can read up to about a fifth higher than they would beside one of those three.", "Most metals' empty p shells aren't projected on, so their neighbours' counts and shares take in part of that weight.", "The d shell of Ce is wide enough to take in part of the neighbours' states, so its weight in the filled states and at the Fermi level can be too high.", "These states are calculated without spin–orbit coupling, which would split Ce 4f, Rb 4p and Se 4p.", "The remaining notes are on the crystal's structure and ground state.", "r²SCAN leaves the 4f electron of trivalent Ce at the Fermi level, which can make an insulator a metal. A partly filled 4f shell has several states in r²SCAN, and a calculation can end in one that is up to 0.1 eV per atom above the lowest.", "r²SCAN+rVV10 can give a metal moments that are too large, or that the real one lacks, and can choose the wrong order."], "caution": "The crystal's structure or ground state is in some doubt; see the notes after the results.", "values": {"filled_shells": {"Rb 4p": {"electrons_per_atom": 6.0, "centre_eV": -11.32, "lower_mark_eV": -11.8, "upper_mark_eV": -11.2}, "Ce 5d": {"electrons_per_atom": 2.0, "centre_eV": null, "lower_mark_eV": null, "upper_mark_eV": -1.4}, "Ce 4f": {"electrons_per_atom": 1.1, "centre_eV": -0.81, "lower_mark_eV": -2.2, "upper_mark_eV": 0.0}, "Se 4p": {"electrons_per_atom": 4.4, "centre_eV": -2.72, "lower_mark_eV": -4.6, "upper_mark_eV": -1.2}}, "states_at_the_fermi_level_per_eV_per_atom": 0.7, "mean_states_per_eV_per_atom_in_ranges_from_the_fermi_level": {"−1.5 to 0 eV": 0.63, "−0.3 to 0 eV": 0.37, "0 to 0.3 eV": 0.37, "0 to 1.5 eV": 1.88}, "shares_at_the_fermi_level_percent": {"Ce 4f": 96, "Se 4p": 3, "Ce 5d": 1}, "states_at_the_fermi_level_per_eV_per_atom_of_its_element": {"Ce 5d": 0.037, "Ce 4f": 3.03, "Se 4p": 0.027}}, "structure": {"cell": {"a": 4.221, "b": 5.728, "c": 21.9}, "sites": [["Rb", "2a", 0, 0, 0], ["Ce", "4j", 0.5, 0, 0.315], ["Se", "4i", 0, 0, 0.2223], ["Se", "8l", 0, 0.2061, 0.3967]], "relaxed_in": "r²SCAN+rVV10", "starting_structure": "a calculated one, made by putting other elements into a structure from the Materials Project or the Crystallography Open Database and relaxing it with the learned potential PET-OMat"}, "ground_state": {"method": "r²SCAN+rVV10", "program": "our DFT code", "energy_above_hull_meV_per_atom": 0, "magnetic_order": "ferromagnetic", "kind_of_order_is_decided_in_this_method": false}, "notes_on_the_results": {"notes": ["Part of Ce 5d lies far down, among the s bands, which pull its lower mark down to −12.0 eV, and can pull its centre too, which comes out at −3.64 eV, so neither is given as a value.", "Within 1.5 eV of the Fermi level the density of states, per eV and atom and averaged over about 0.1 eV, is highest (3.99) at +0.95 eV. It stays above half of that from +0.53 to +1.38 eV. Unaveraged, it is under 0.002, as in a gap or a very light band, from about −0.87 to −0.12 eV.", "The remaining notes are on the crystal's structure and ground state.", "The magnetic order is undecided, since the lowest states are too close to rank with confidence.", "In its magnetic order, a distortion shifts atoms by up to 0.02 Å, which is averaged out in the structure that is given.", "The search for the ground state has two passes, and its times and messages cover both. That descent is used where it ends clearly lower. The competing phases had no such descent, so a magnetic one may have a lower state too, which would raise the crystal against it.", "The filling of the orbitals can lower the symmetry, and so split sites and k-points that would be equivalent. The space group, polarity and names of k-points here are those of the structure with any slight distortion averaged out. To within 0.01 Å, the relaxed atoms themselves have the space group P-1."]}, "run_times": {"this_property": ["Our DFT code, r²SCAN+rVV10 single point with density of states (9 atoms, 252 k-points, 1,152-point k-mesh for the density of states, spin-polarised): 14 min on 16 vCPUs (Intel Xeon)."]}}